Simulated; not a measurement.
{"formula": "Rb3K3HgBr8", "space_group": "R-3m", "property": "Bader charges", "method": {"name": "r²SCAN+rVV10, with Bader's analysis of the density", "program": "our DFT code", "known_error": "In our tests on over 100 crystals, our DFT code's and VASP's mean charges of an element differed by 0.01 e in the median, and by about 0.3 e at most, in perchlorates, where our DFT code's match a calculation with all the electrons."}, "notes": ["Sites are numbered by element in the order of the structure's list, and are given only where an element's atoms differ by 0.05 e or more.", "A Bader charge is not an oxidation state: in a salt it's usually smaller, and in an alloy it also counts how the atoms share the space.", "Our own script averages the atoms' charges, and gives any maximum of the density on a bond between two like atoms of a non-metal or metalloid to those atoms.", "The values leave out spin–orbit coupling.", "The remaining notes are on the crystal's structure and ground state.", "The gap of a halide in r²SCAN+rVV10 is typically 25 to 35% too narrow, by our tests."], "structure": {"cell": {"a": 9.265, "c": 23.424}, "sites": [["Rb", "9d", 0.5, 0, 0.5], ["K", "9e", 0.5, 0, 0], ["Hg", "3a", 0, 0, 0], ["Br", "6c", 0, 0, 0.2545], ["Br", "18h", 0.1468, 0.8532, 0.0695]], "relaxed_in": "r²SCAN+rVV10", "starting_structure": "a calculated one from the Alexandria database"}, "values": {"mean_charges_e": {"Rb": 0.84, "K": 0.84, "Hg": 0.79, "Br": -0.73}, "charges_of_unlike_sites_e": {"Br1": -0.83, "Br2": -0.7}, "mean_basin_volumes_Å3": {"Rb": 28.9, "K": 22.2, "Hg": 21.8, "Br": 43.7}}, "ground_state": {"method": "r²SCAN+rVV10", "program": "our DFT code", "energy_above_hull_meV_per_atom": 35, "magnetic_order": "none"}, "notes_on_the_results": {"notes": ["The basins leave out 10% of the cell, where the density is under 0.001 electrons per bohr³."]}, "run_times": {"this_property": ["Our DFT code, r²SCAN+rVV10 single point with Bader charges (15 atoms, 4×4×4 k-mesh): 46 s on 4 vCPUs (Intel Xeon)."]}}